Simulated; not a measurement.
{"formula": "CuBe2Cl6", "space_group": "C2/c", "property": "effective masses", "method": {"name": "r²SCAN+rVV10 without spin–orbit coupling or phonons, as the bare bands' conductivity masses, averaged over each edge's carriers at 300 K", "program": "The DFT code and BoltzTraP2 26.3.1"}, "notes": ["A carrier's mass is the harmonic mean over directions.", "The distance to the next band is the least at one k-point, among the states within 0.1 eV of the edge.", "The moments are held in their order, which a real crystal may have lost at 300 K. Another order, even of nearly the same energy, can halve or double a heavy mass.", "Values are capped at 50 mₑ. A heavier mass is only rough, and the interpolation's noise can make it far too light.", "The remaining notes are on the crystal's structure and ground state.", "Without a U, the gap in r²SCAN+rVV10 of a compound with moments on an open d shell can be several times too narrow.", "r²SCAN+rVV10 can choose the wrong magnetic order, or give one to a crystal that really has none."], "caution": "Some of these results are doubtful; see the notes after them.", "values": {"electron_mass_mₑ": 13, "electron_masses_by_direction_mₑ": {"along b": 8.3, "at 6° from a": 10, "at 6° from the normal to the ab plane": "over 50"}, "electron_density_of_states_mass_mₑ": 9.1, "effective_density_of_conduction_states_at_300_K_per_cm3": 6.9e+20, "distance_to_the_next_conduction_band_of_its_spin_eV": 0.0, "hole_mass_mₑ": 8.6, "hole_masses_by_direction_mₑ": {"at 18° from a": 4.6, "along b": 13, "at 18° from the normal to the ab plane": 18}, "hole_density_of_states_mass_mₑ": 10, "effective_density_of_valence_states_at_300_K_per_cm3": 8.2e+20, "distance_to_the_next_valence_band_of_its_spin_eV": 0.0}, "structure": {"cell": {"a": 11.761, "b": 10.422, "c": 6.653, "beta": 106.17}, "sites": [["Cu", "4e", 0, 0.0464, 0.25], ["Be", "8f", 0.2493, 0.0217, 0.2537], ["Cl", "8f", 0.1194, 0.1119, 0.6885], ["Cl", "8f", 0.1474, 0.1825, 0.2181], ["Cl", "8f", 0.1467, 0.4942, 0.9448]], "relaxed_in": "r²SCAN+rVV10", "starting_structure": "a calculated one from the Alexandria database"}, "ground_state": {"method": "r²SCAN+rVV10", "program": "dft", "energy_above_hull_meV_per_atom": 48, "magnetic_order": "antiferromagnetic"}, "notes_on_the_results": {"notes": ["Electrons: 8.29 mₑ along b, 10.2 at 6° from a and 85 at 6° from the normal to the ab plane, with a harmonic mean of 13.0. Their density-of-states mass, with all bands and valleys, is 9.15 mₑ. At the edge's own wavevector, the next band of its spin lies 0.06 eV higher. Among the states within 0.1 eV of the edge, that vertical distance falls to zero.", "The gap of these bands, 1.24 eV, is well under HSE06's, 2.86, but HSE06 can overstate the gaps of such compounds, so either may be the nearer.", "The magnetic cell is twice as large as the crystal's primitive cell. That folds the bands, so the next band can be the same one, brought from another wavevector."], "on_the_method": {"known_error": "We have no test on magnets or on bands as narrow as its electrons' and holes', whose masses depend strongly on the functional, and whose real carriers often hop as small polarons."}}, "run_times": {"this_property": ["r²SCAN+rVV10 single point with band energies, 9 runs (36 atoms, 48 k-points, spin-polarised): from 32 s (bands at 1 k-point) to 4.5 min (bands at 160 k-points) on 16 vCPUs (Intel Xeon), summing to 24 min.", "BoltzTraP2, band interpolation and Boltzmann transport (36 atoms, 18 bands, 426 irreducible k-points): 11 s on 4 vCPUs (Intel Xeon).", "Together these used 6.4 vCPU-hours."]}}